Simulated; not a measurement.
{"formula": "LiTiO(PO4)", "space_group": "Pnma", "property": "elastic stiffness", "method": {"name": "r²SCAN, from the stresses under strains of about 1% with the atoms relaxed, at 0 K", "program": "dft", "known_error": "In our tests of r²SCAN on semiconductors and insulators without moments, the bulk modulus was typically 6% from the measured one (167 crystals), and the shear modulus 4%, mostly too high (57)."}, "notes": ["The constants are the independent ones, in Voigt's notation, with x along a and y in the plane of a and b.", "The first three moduli are a polycrystal's, as Hill's means of Reuss's and Voigt's bounds, and they give the sound speeds and the Debye temperature. The hydrostatic bulk modulus is a single crystal's, in the limit of zero pressure. The minimum conductivity is Cahill's estimate of what vibrations alone would carry in the same solid fully disordered, at high temperature, and isn't the crystal's.", "An elastically stable crystal can still have unstable vibrations.", "The remaining notes are on the crystal's structure and ground state.", "In a wide-gap oxide of Ti, V, Nb, Ta, Mo or W, the gap in r²SCAN is typically 0 to 15% below the measured edge of absorption, by our tests."], "structure": {"cell": {"a": 7.377, "b": 6.385, "c": 7.244}, "sites": [["Li", "4a", 0, 0, 0], ["Ti", "4c", 0.1654, 0.25, 0.2796], ["P", "4c", 0.374, 0.25, 0.8714], ["O", "4c", 0.0489, 0.25, 0.5141], ["O", "4c", 0.206, 0.25, 0.9984], ["O", "4c", 0.3889, 0.25, 0.3456], ["O", "8d", 0.1282, 0.5563, 0.2464]], "relaxed_in": "r²SCAN", "starting_structure": "a measured one from the Crystallography Open Database"}, "values": {"bulk_modulus_GPa": 111, "shear_modulus_GPa": 66.0, "young_modulus_GPa": 165, "poisson_ratio": 0.25, "elastically_stable": true, "elastic_constants_GPa": {"C11": 155, "C12": 66.6, "C13": 67.6, "C22": 306, "C23": 71.9, "C33": 168, "C44": 75.0, "C55": 76.5, "C66": 51.0}, "density_g_per_cm3": 3.23, "hydrostatic_bulk_modulus_GPa": 107, "bulk_modulus_bounds_GPa": [107, 116], "shear_modulus_bounds_GPa": [63.4, 68.6], "universal_anisotropy_index": 0.5, "bulk_over_shear_modulus": 1.69, "young_moduli_along_x_y_z_GPa": [122, 264, 132], "linear_compressibilities_along_x_y_z_per_TPa": [4.25, 1.5, 3.6], "longitudinal_sound_speed_km_per_s": 7.86, "transverse_sound_speed_km_per_s": 4.52, "mean_sound_speed_km_per_s": 5.02, "debye_temperature_K": 679, "minimum_lattice_thermal_conductivity_W_per_m_K": 1.9}, "ground_state": {"method": "r²SCAN", "program": "dft", "energy_above_hull_meV_per_atom": 0, "magnetic_order": "none"}, "run_times": {"this_property": ["r²SCAN relaxation in a fixed cell for the elastic constants, 7 runs (32 atoms, 54 k-points): from 14 s (3 steps) to 26 s (6 steps) on 16 vCPUs, summing to 2.5 min."]}}